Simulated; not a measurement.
{"formula": "Ti4Cu3Au", "space_group": "P4mm", "property": "Bader charges", "method": {"name": "r²SCAN, with Bader's analysis of the density", "program": "our DFT code", "known_error": "In our tests on over 100 crystals, our DFT code's and VASP's mean charges of an element differed by 0.01 e in the median, and by about 0.3 e at most, in perchlorates, where our DFT code's match a calculation with all the electrons."}, "notes": ["Sites are numbered by element in the order of the structure's list, and are given only where an element's atoms differ by 0.05 e or more.", "A Bader charge is not an oxidation state: in a salt it's usually smaller, and in an alloy it also counts how the atoms share the space.", "Our own script averages the atoms' charges, and gives any maximum of the density on a bond between two like atoms of a non-metal or metalloid to those atoms.", "Electrons between the atoms, as in an electride, count as an atom's unless the density has a maximum there.", "The values leave out spin–orbit coupling."], "values": {"mean_charges_e": {"Ti": 0.8, "Cu": -0.62, "Au": -1.35}, "charges_of_unlike_sites_e": {"Ti1": 0.5, "Ti2": 0.93, "Ti3": 0.89}, "mean_basin_volumes_Å3": {"Ti": 12.9, "Cu": 15.2, "Au": 21.6}}, "structure": {"cell": {"a": 4.467, "c": 5.949}, "sites": [["Ti", "1a", 0, 0, 0], ["Ti", "1b", 0.5, 0.5, 0.0029], ["Ti", "2c", 0.5, 0, 0.7188], ["Cu", "1a", 0, 0, 0.4665], ["Cu", "2c", 0.5, 0, 0.2336], ["Au", "1b", 0.5, 0.5, 0.4711]], "relaxed_in": "r²SCAN", "starting_structure": "a calculated one from the Open Quantum Materials Database"}, "ground_state": {"method": "r²SCAN", "program": "our DFT code", "energy_above_hull_meV_per_atom": 26, "magnetic_order": "none"}, "run_times": {"this_property": ["Our DFT code, r²SCAN single point with Bader charges (8 atoms, 720 k-points): 59 s on 4 vCPUs (AMD EPYC)."]}}